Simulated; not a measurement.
{"film": "Co", "face": "Co(0001)", "precursor": "CoCp(CO)2", "co_reactants": ["O2", "NH3"], "abbreviations": {"CpH": "cyclopentadiene, C5H6", "Cp": "cyclopentadienyl, C5H5"}, "about": "A calculated cycle of thermal atomic layer deposition (ALD), in growth on one face of the film itself, so it says nothing of nucleation on another material. Its values are calculated, and use a measurement only where they say so. The precursor and the process may never have been tried, and volatility wasn't calculated. * marks an adsorbed species, (g) a gas and (s) a solid. Formulas show which atoms are joined, and no multiple bonds.", "caveat": "In rev-vdW-DF2's tests of this slab with Cl, CO and an adatom, a finer k-mesh than the energies' moved an energy of adsorption by up to 0.02 eV (1.2%), a wider cell (where the site was the same) by 0.01 eV (0.7%), and more held layers by 0.02 eV (0.9%), where the percentages are of those energies' mean size. r²SCAN+rVV10 makes the clean slab a stronger magnet than rev-vdW-DF2 does (1.80 μB an atom against 1.67), and can stand apart on it: counted from CH₄ and H₂, it puts a C atom 0.67 eV higher, against at most 0.13 on the pure metals without spin.", "series": ["Thermal ALD on Co(0001) with O2 and then NH3, in which the metal's precursor changes", "Thermal ALD on Co(0001) from CoCp(CO)2, in which the co-reactant changes", "Thermal ALD from CoCp(CO)2 and O2 and then NH3, in which the film or its face changes"], "conditions": "CoCp(CO)2 at 10 Pa for 2 s, then O2 at 100 Pa for 10 s, then NH3 at 100 Pa for 10 s, each followed by 5 s in vacuum.", "method": {"slab": "The slab was cut from the crystal at rev-vdW-DF2's lattice (a = 2.478, c = 4.003 Å), and is 6.0 Å thick, with its lowest 50% of atoms held. It's a magnet in rev-vdW-DF2, with up to 1.7 μB on an atom, and the learned potentials that proposed its structures take no spin.", "dft": "Plane-wave PAW DFT in our DFT code. Each adsorbed fragment and each step was calculated alone on a slab about 11 to 14 Å wide. Learned potentials proposed poses and paths, and rev-vdW-DF2 gave the structures and the adsorbates' harmonic vibrations. r²SCAN+rVV10, optB88-vdW and RPBE are single points on those. optB88-vdW is close kin to rev-vdW-DF2, so their agreement shows little. RPBE has no dispersion, and can leave a molecule unbound on those structures, which acts as a false barrier to its landing, so its kinetics means little for bulky precursors.", "network": "The steps were listed by rule: the loss of each ligand, the scissions of small fragments, chosen transfers of H and of ligands, and the ways to volatile products. A step outside that list may be faster. A metal complex or silane that any of our cycles doses is taken only in the pose in which it lands, even where a step makes it on the face. Some have a form that is lower by 0.2 to about 2 eV, so such a step can be far too slow. A larger ligand breaks down only by the one or two routes that a rough search with the learned potential PET-MAD found easiest, and takes H in one order. That choice matters: for one Ru precursor, adding other cycles' carbon fragments cut the growth 7 to 600 times, and the precursor's own deposition thousands of times.", "rates": "Harmonic transition-state theory, on the adsorbates' own modes less a saddle's lowest, with those under 50 cm⁻¹ raised to that, and ideal gases with their full entropy. There's no tunnelling, and equivalent paths count once. Diffusion and a molecule's landing in its adsorbed state are assumed to have no barrier. An atom joins or leaves a solid, with no barrier, as a bare adatom. On a flat face a lone one usually lies well above the solid, so the last ligand may leave more easily at a real step or island. A metal atom can also do so with one of the face's O, as at a kink, and in a further run with one halogen. Either can give etching, which may or may not be real. Where DFT's layers of a compound film's own elements, or of Al or Zn, gather into islands, atoms also pass straight between those and the solids, which can speed etching as well as growth, though a step's values are a lone adatom's. Other atoms first have to leave theirs.", "simulation": "Our own mean-field rate equations, with 15 sites a nm² and nothing fitted to measurements, ran from the clean face for up to 100 cycles. Residues can go on building up for thousands, so even a growth that isn't marked as still changing may later fall, or stop. By-products never return, one with a metal, Si or B but no C or H leaves no faster than its vapour pressure in that functional allows (where it isn't also a reactant, and the calculated solids and 100 Pa of O2 can make it up; RPBE's is often many powers of ten above the others', and can give false etching), and the face keeps its structure. In a cycle, residues stay on top and block the face, and a solid that their chemical potentials favour is only noted. The precursor was also run by itself, on the steps that all its cycles on this face share, and once more with its metal's carbides, nitrides, oxides and phosphides free to grow and one atomic layer of the film within reach. Any carbon of its own can also become graphite, with no barrier, in a third such run, and in no other. In those three its own O, and its N except on a nitride, are crowded as its other fragments are. No other solid has a surface of its own, so the model can miss the growth of an oxide that ends a real window. The cycles ended sooner only where they repeated exactly, or were very slow to integrate. Any others are marked as still changing if their deposit varied by over 5% plus 0.005 atoms a nm² in the last 30, unless they swing. A swing's mean can depend on the time steps. Bare foreign adatoms that are under 1e-20 a site name no solid, unless the face also holds islands of them, or bare carbon chains.", "crowding": "A fragment's binding weakens as in DFT's layers of it, or of one with the same two or more atoms other than H, and steeply beyond the densest, which a small cell can make too sharp for a large ligand. Any other, and NH3, is raised by the layer's spreading pressure times its van der Waals footprint, and if it's volatile by at most its binding. Any attraction in DFT's layers is left out, unless single atoms gather into islands. A gas with a calculated vapour pressure counts as volatile above 1e-4 Pa, a sharp switch that can itself start or stop the growth. Only this cycle's own layers lend their curves, so another cycle on this face may crowd the same fragment differently. A molecule that may lie on top of the layer takes almost no room, so one that evaporates slowly can pile up past a layer. A metal complex's saddle is raised as its reactants are, and any other by the mean of its two sides. There are no hydrogen bonds between unlike species, so NH3 and H2O are hindered too much. In 5678 of our rev-vdW-DF2 calculations of a fragment or a saddle in a layer of another, made after this rule was chosen, the mean rise was 0.52 eV, and 0.80 eV by this rule, whose mean error was 0.50 eV (77% of the rises' mean size). 40% of those layers were of O, CO, Cl or F, and 75% on pure metals. A full layer can jam, since a step's products need their whole size in it, which can give a false lack of growth. Growth can be very sensitive to those sizes: making one residue 7% smaller cut one cycle's a hundredfold, and giving fragments that differ only in H their own sizes, in place of one, moved some onsets by over 200 K, in several functionals alike. The model also assumes that H crowds only H, that bare metal atoms crowd only each other, that a co-reactant's own O, N, halogen, Si, B, Al or Zn species crowd only each other (but for O beside a halide or oxide precursor), and that all the rest crowd each other. In DFT's layers those groups do crowd each other. The assumption stands in for a real layer's defects and for reactions on top of it, so the groups' amounts can add up to more than a real face holds. One further run has a single group. Where a layer was calculated in two cells, and its lone fragment binds more strongly in the wider one than in the narrower, that gain is left out, as is any smaller repulsion."}, "checks_against_measurements": ["This model missed our pass mark against published processes (70% of each outcome right, and temperatures within 50 K, better than guessing their median and 75% in order). So did an earlier version, whose cases guided its changes. It ran at its own doses, on flat faces, and is fitted to no case, but wasn't built blind to any. Growth counted, self-limited or not, at any temperature that the paper tried, unless one foreign solid stayed favoured. The figures are rev-vdW-DF2's. Its new cases are too few for a pass. Of 6 processes that grew the metal, it grew it in 3, but all of those are just old cases with one more dose. In 6 that grew an oxide or a nitride, it grew no metal, but nothing else either. For 7 precursors, its temperatures of decomposition were a mean 219 K from the published ones (42% of the absolute temperature; +162 K with its sign), or 120 K (23%; +40 K) if their carbon can become graphite, against 85 K for guessing their median. Many of the published ones are only upper bounds, and one is disputed. On the old cases, which are no test of the changes, it grew the metal in 19 of the 24 that did (RPBE in 4, and rev-vdW-DF2 in 2 if every adsorbate crowds every other), and wrongly in 3 of the 11 that didn't. It was off by 78 K (16%; +58 K) in 18 lowest reported temperatures of growth, against 47 K for guessing, and by 267 K (50%; +255 K) in 8 of decomposition, or 126 K (24%; +37 K) with graphite, against 86 K. Temperatures outside 50 to 650 °C count as those ends, and without graphite 9 of the 15 precursors didn't decompose below 650 °C. Most of the processes that grew the metal burn the ligands of Ru, Rh or Ir, and none confirms the model's growth from a chloride, or of a silicide or an aluminide.", "The model also missed our pass mark on published processes for Co, Cu, Ni, Pt, W and four nitrides, with no silicide or aluminide among them. They were listed beforehand, but the model was then changed after runs on closely related cycles, and a few weren't calculated. In rev-vdW-DF2 it grew the metal in 13 of 15 that did (7 if every adsorbate crowds every other, and 4 in RPBE), though two of those were only a Cu precursor's own decomposition. The count stayed at 13 until more of nitrogen's steps were added, which made it 14, but that came after these results had been seen, so the gain is no test. It grew the metal in just 2 of 12 more that had been set aside as poorer tests. It grew a conducting nitride in 2 of 10 that did, and only from 450 °C. Of 28 that gave an oxide, another nitride or nothing, it wrongly grew the conductor in 11 (4 with that crowding), and nothing in 14. With O₂ or O₃ as the only co-reactant, all 12 processes of Co, Cu, Ni and W really gave oxides, but it gave the metal in 7. It was off by a mean 122 K (23% of the absolute temperature; +89 K with its sign) in 11 lowest reported temperatures of growth, most of all on the nitrides, against 79 K for guessing their median. In 11 temperatures of decomposition, many only bounds and none on Cu or Ni, it was off by 264 K (51%; +264 K), or 135 K (26%; +84 K) with graphite, against 66 K. Those figures count as 650 °C the 2 that didn't grow below that, and the 7 that didn't decompose (1 with graphite).", "Against the tabulated enthalpies of 26 whole reactions of 12 precursors (halides, carbonyls and RuO₄), for each molecule of precursor, the mean absolute error was 1.57 eV (47% of the mean size) in rev-vdW-DF2, 1.59 (47%) in r²SCAN+rVV10, 1.94 (57%) in optB88-vdW and 1.76 (52%) in RPBE. Every one was too far uphill in every method, so the methods' spread doesn't show this error. VASP repeated three of them in all but RPBE, and was a further 0.05 to 0.36 eV uphill (2% to 13% of the error). In rev-vdW-DF2, 93 differences between them of over 0.3 eV (5.1 on average) were 15% off, and 95% had the right sign. So rev-vdW-DF2 missed our pass mark (0.5 eV and 15%). For 3 that burn two precursors' ligands, the mean absolute error was 5.53 eV (8.9% of the mean size) in rev-vdW-DF2, 4.46 (7.1%) in r²SCAN+rVV10, 5.67 (9.1%) in optB88-vdW and 4.88 (7.8%) in RPBE. So rev-vdW-DF2 missed our pass mark (the same).", "Against 15 barriers of small molecules on Ru, Rh, Ir and NiAl, derived from measurements (three are those of functionals that match molecular beams, one of them RPBE), the mean absolute error was 0.41 eV (46% of the mean size) in rev-vdW-DF2, 0.50 (55%) in r²SCAN+rVV10, 0.35 (39%) in optB88-vdW and 0.16 (18%) in RPBE. On average rev-vdW-DF2 put the 7 from the gas 0.56 eV (77%) too low, the 5 splittings on the surface 0.29 eV (31%) too low and the 3 recombinations 0.28 eV (22%) too high. In rev-vdW-DF2, 29 differences between them of over 0.2 eV (0.87 on average) were 58% off, and 86% had the right sign. So rev-vdW-DF2 missed our pass mark (0.2 eV and 25%, with differences under 50% off and 85% right in sign). RPBE met it. Trends between faces are barely tested. No measured case had a halogen, a precursor or a large ligand, or was on Mo or a silicide.", "Against 9 binding energies of H, O and small molecules on Ru, Rh and Ir, derived from measurements, the mean absolute error was 0.33 eV (29% of the mean size) in rev-vdW-DF2, 0.49 (43%) in r²SCAN+rVV10, 0.33 (29%) in optB88-vdW and 0.29 (25%) in RPBE. In rev-vdW-DF2, all of them were too strong. RPBE's error is mostly that of NH₃ and two alkanes, which it binds too weakly or not at all. In rev-vdW-DF2, 7 differences between them of over 0.2 eV (0.61 on average) were 25% off, and 100% had the right sign. So rev-vdW-DF2 missed our pass mark (0.2 eV and 25%, with differences under 50% off and 85% right in sign). Trends between faces are barely tested. No measured case had a halogen, a precursor or a large ligand, or was on Mo or a compound."], "this_network": {"fragments": 94, "steps": {"with a saddle": 160, "with no saddle on their lowest proposed path": 2, "with an estimated top": 6}, "layers": 18}, "how_steps_are_given": "Each functional's list is the reaction energy and the barrier (electronic, in eV), and log10 of the rate constant per second at 200, 300 and 400 °C. All are for the bare face, and count from reactants that lie apart, so crowding changes them. A rate is the constant times each reactant's coverage, and a landing's is for one site at its dose's pressure. The bonds and the prefactor are rev-vdW-DF2's, and the prefactor goes with the electronic barrier at 300 °C. The lists of fastest steps rank only scissions, chosen transfers and desorption, and not additions or most other reverse steps, which may be faster.", "cycle": {"simulation": "rev-vdW-DF2's at 300 °C", "outcome": "self-limited growth", "its last cycle's balance for each Co atom, to two figures, without traces but with side reactions, which an endless supply of gas can make huge": "CoCp(CO)2(g) + 5.3 O2(g) → Co(s) + 0.088 CpH(g) + 5.9 CO2(g) + 0.57 CO(g) + 2 H2(g) + 0.15 H2O(g)", "route": "One closed route along that cycle's net flows, for one unit of Co. Others run beside it, so its net reaction needn't be the balance. On balance this route takes up no NH3.", "net": {"reaction": "CoCp(CO)2(g) + 6 O2(g) → Co(s) + 7 CO2(g) + 5/2 H2(g)", "electronic energy, and free energy at 200, 300 and 400 °C with each gas at 1 bar, in eV": {"rev-vdW-DF2": [-24.97, -26.32, -26.56, -26.8], "r²SCAN+rVV10": [-24.76, -26.11, -26.34, -26.58], "optB88-vdW": [-25.08, -26.43, -26.67, -26.91], "RPBE": [-24.65, -26.0, -26.24, -26.48]}, "agreement": "The functionals agree on the sign at 300 °C, where they differ by up to 0.43 eV, or 2% of its mean size.", "by_other_methods": {"about": "Enthalpy at 298 K, partly from measurement. The gases and the solid's free atoms are in each method, in Gaussians, with rev-vdW-DF2's vibrations. The atoms condense by their elements' measured enthalpies of sublimation (CRC Handbook, 2000), and a compound forms from its elements in rev-vdW-DF2. It has no spin–orbit coupling, whose lowering of a heavy atom would put deposition further downhill. No rate or simulation uses it. Against the tabulated enthalpies of 12 reductions of gaseous halides and oxides by H₂, the mean absolute error was 0.46 eV (20% of the mean size) in ωB97M-V, 0.55 (23%) in ωB97M(2) and 0.35 (15%) in CCSD(T). So ωB97M-V missed our pass mark (0.5 eV and 15%). On the 26 reactions by which the slabs' methods were checked, the mean absolute error was 0.72 eV (21% of the mean size) in ωB97M-V, 0.85 (25%) in ωB97M(2) and 0.32 (9.4%) in CCSD(T). On the 3 that burn ligands, the mean absolute error was 1.68 eV (2.7% of the mean size) in ωB97M-V, 1.68 (2.7%) in ωB97M(2) and 0.32 (2.1%) in CCSD(T) (on the 1 that gave a value). No scored case had Rh or Ir. The double hybrid ωB97M(2) can break down on Ni and Co complexes: it gives 4.0 eV for Ni(CO)4 → Ni + 4 CO, over twice CCSD(T)'s 1.9. No scored case had Co.", "enthalpy_at_25_°C_eV": {"ωB97M-V": -27.1, "ωB97M(2)": -24.29}}}, "doses": [{"dose": "CoCp(CO)2", "sum": "CoCp(CO)2(g) + 2 O* → Co(s) + CCHCC* + 2 CO2(g) + 2 H2(g) + C*", "steps": [{"step": "CoCp(CO)2(g) → CoCp(CO)2*", "rev-vdW-DF2": [-2.57, 0.0, 3.8, 3.7, 3.7], "r²SCAN+rVV10": [-2.7, 0.0, 3.8, 3.7, 3.7], "optB88-vdW": [-2.45, 0.0, 3.8, 3.7, 3.7], "RPBE": [-0.46, 0.0, 2.6, 1.9, 1.4]}, {"step": "CoCp(CO)2* → CoCp(CO)* + CO*", "rev-vdW-DF2": [-0.28, 0.16, 11.4, 11.7, 11.9], "r²SCAN+rVV10": [-0.15, 0.21, 10.9, 11.3, 11.5], "optB88-vdW": [-0.33, 0.13, 11.7, 12.0, 12.1], "RPBE": [-0.56, 0.12, 11.9, 12.1, 12.2], "bonds_at_the_saddle": "Co–C 2.24 Å", "log10_prefactor": 13.1}, {"step": "CoCp(CO)* → Co(Cp)* + CO*", "rev-vdW-DF2": [0.2, 0.35, 9.2, 9.9, 10.4], "r²SCAN+rVV10": [0.2, 0.41, 8.5, 9.3, 9.9], "optB88-vdW": [0.16, 0.29, 9.8, 10.4, 10.8], "RPBE": [0.03, 0.27, 10.1, 10.6, 11.0], "bonds_at_the_saddle": "Co–C 2.51 Å", "log10_prefactor": 13.0}, {"step": "Co(Cp)* → Co* + (Cp)*", "rev-vdW-DF2": [0.11, 0.52, 7.3, 8.1, 8.6], "r²SCAN+rVV10": [0.1, 0.55, 7.0, 7.9, 8.5], "optB88-vdW": [0.24, 0.66, 5.8, 6.9, 7.6], "RPBE": [0.72, 1.23, -0.3, 1.8, 3.3], "bonds_at_the_saddle": "Co–C 2.63 Å", "log10_prefactor": 12.6}, {"step": "(Cp)* → CHCHCHCHCH*", "rev-vdW-DF2": [0.26, 0.79, 4.8, 6.2, 7.1], "r²SCAN+rVV10": [0.16, 0.94, 3.3, 4.9, 6.0], "optB88-vdW": [0.36, 0.86, 4.1, 5.6, 6.6], "RPBE": [0.47, 0.93, 3.3, 4.9, 6.1], "bonds_at_the_saddle": "C–C 2.02 Å", "log10_prefactor": 13.1}, {"step": "CHCHCHCHCH* → CHCHCHCHC* + H*", "rev-vdW-DF2": [-0.18, 0.32, 10.5, 11.0, 11.4], "r²SCAN+rVV10": [0.11, 0.69, 6.6, 7.8, 8.6], "optB88-vdW": [-0.21, 0.32, 10.5, 11.0, 11.4], "RPBE": [-0.18, 0.37, 10.0, 10.6, 11.0], "bonds_at_the_saddle": "C–H 1.63 Å", "log10_prefactor": 13.9}, {"step": "CHCHCHCHC* → CHCHCCHC* + H*", "rev-vdW-DF2": [0.07, 0.57, 8.5, 9.3, 9.9], "r²SCAN+rVV10": [0.12, 0.66, 7.5, 8.5, 9.2], "optB88-vdW": [0.15, 0.66, 7.5, 8.5, 9.2], "RPBE": [0.22, 0.74, 6.7, 7.8, 8.6], "bonds_at_the_saddle": "C–H 1.63 Å", "log10_prefactor": 14.3}, {"step": "CHCHCCHC* → CHCCHC* + CH*", "rev-vdW-DF2": [0.11, 1.13, 1.8, 3.9, 5.3], "r²SCAN+rVV10": [0.35, 1.35, -0.5, 1.9, 3.6], "optB88-vdW": [0.16, 1.21, 1.0, 3.2, 4.7], "RPBE": [0.17, 1.21, 0.9, 3.1, 4.7], "bonds_at_the_saddle": "C–C 1.97 Å", "log10_prefactor": 13.8}, {"step": "CHCCHC* → CCHCC* + H*", "rev-vdW-DF2": [0.37, 1.17, 2.4, 4.4, 5.8], "r²SCAN+rVV10": [0.25, 1.31, 0.9, 3.1, 4.7], "optB88-vdW": [0.38, 1.19, 2.2, 4.2, 5.6], "RPBE": [0.41, 1.26, 1.5, 3.6, 5.1], "bonds_at_the_saddle": "C–H 1.69 Å", "log10_prefactor": 14.7}, {"step": "CO* + O* → CO2*", "times": "2", "rev-vdW-DF2": [1.2, 1.43, -2.2, 0.5, 2.4], "r²SCAN+rVV10": [1.07, 1.16, 0.7, 2.8, 4.4], "optB88-vdW": [1.15, 1.41, -2.0, 0.6, 2.5], "RPBE": [0.49, 1.3, -0.8, 1.6, 3.3], "bonds_at_the_saddle": "O–C 1.59 Å", "log10_prefactor": 13.0}, {"step": "CO2* → CO2(g)", "times": "2", "rev-vdW-DF2": [0.16, 0.16, 12.5, 12.6, 12.7], "r²SCAN+rVV10": [0.23, 0.23, 11.7, 12.0, 12.1], "optB88-vdW": [0.21, 0.21, 11.9, 12.1, 12.3], "RPBE": [-0.07, 0.0, 13.0, 13.1, 13.1], "log10_prefactor": 14.0}, {"step": "CH* → C* + H*", "rev-vdW-DF2": [0.28, 1.03, 3.3, 5.1, 6.3], "r²SCAN+rVV10": [0.4, 1.22, 1.3, 3.4, 4.9], "optB88-vdW": [0.33, 1.09, 2.7, 4.5, 5.9], "RPBE": [0.44, 1.2, 1.6, 3.6, 5.1], "bonds_at_the_saddle": "C–H 1.66 Å", "log10_prefactor": 14.2}, {"step": "2 H* → H2*, with no saddle by assumption", "times": "2", "note": "Many starts of H2* fell apart as they relaxed on the learned potential PET-MAD, so the simulation lets it split and rejoin with no saddle, beside any path that has one. DFT didn't test that.", "reaction_energy_eV": {"rev-vdW-DF2": 0.81, "r²SCAN+rVV10": 0.94, "optB88-vdW": 0.78, "RPBE": 0.78}}, {"step": "H2* → H2(g)", "times": "2", "rev-vdW-DF2": [0.29, 0.29, 11.6, 12.0, 12.3], "r²SCAN+rVV10": [0.34, 0.34, 11.0, 11.6, 11.9], "optB88-vdW": [0.22, 0.22, 12.4, 12.7, 12.9], "RPBE": [0.02, 0.02, 13.0, 13.1, 13.1], "log10_prefactor": 14.6}, {"step": "Co* → Co(s)", "reaction_energy_eV": {"rev-vdW-DF2": -1.03, "r²SCAN+rVV10": -0.95, "optB88-vdW": -0.98, "RPBE": -0.94}}]}, {"dose": "O2", "sum": "CCHCC* + 6 O2(g) + C* → 5 CO2(g) + 1/2 H2(g) + 2 O*", "steps": [{"step": "CCHCC* → CHC* + C2*", "rev-vdW-DF2": [0.23, 1.18, 1.1, 3.3, 4.8], "r²SCAN+rVV10": [0.07, 1.17, 1.2, 3.4, 4.9], "optB88-vdW": [0.24, 1.2, 0.9, 3.1, 4.6], "RPBE": [0.28, 1.25, 0.4, 2.7, 4.3], "bonds_at_the_saddle": "C–C 1.99 Å", "log10_prefactor": 13.7}, {"step": "O2(g) → O2*", "times": "6", "rev-vdW-DF2": [-0.83, 0.0, 5.2, 5.1, 5.1], "r²SCAN+rVV10": [-0.85, 0.0, 5.2, 5.1, 5.1], "optB88-vdW": [-0.87, 0.0, 5.2, 5.1, 5.1], "RPBE": [-0.15, 0.0, 3.5, 3.3, 3.3]}, {"step": "O2* → 2 O*, with no saddle by assumption", "times": "6", "note": "Many starts of O2* fell apart as they relaxed on the learned potential PET-MAD, so the simulation lets it split and rejoin with no saddle, beside any path that has one. DFT didn't test that.", "reaction_energy_eV": {"rev-vdW-DF2": -4.69, "r²SCAN+rVV10": -4.82, "optB88-vdW": -4.71, "RPBE": -4.36}}, {"step": "CHC* + O* → CHCO*", "rev-vdW-DF2": [0.42, 1.87, -6.5, -3.1, -0.6], "r²SCAN+rVV10": [0.45, 2.01, -8.1, -4.3, -1.7], "optB88-vdW": [0.45, 1.89, -6.7, -3.3, -0.8], "RPBE": [0.21, 1.84, -6.2, -2.8, -0.4], "bonds_at_the_saddle": "C–O 1.80 Å", "log10_prefactor": 13.4}, {"step": "CHCO* → CO* + CH*", "rev-vdW-DF2": [-0.47, 0.44, 8.9, 9.7, 10.2], "r²SCAN+rVV10": [-0.01, 0.66, 6.5, 7.7, 8.5], "optB88-vdW": [-0.53, 0.42, 9.1, 9.8, 10.3], "RPBE": [-0.51, 0.37, 9.6, 10.3, 10.7], "bonds_at_the_saddle": "C–C 1.76 Å", "log10_prefactor": 13.5}, {"step": "C2* + O* → CCO*", "rev-vdW-DF2": [-0.07, 1.82, -6.0, -2.6, -0.3], "r²SCAN+rVV10": [0.1, 2.09, -8.9, -5.0, -2.3], "optB88-vdW": [-0.12, 1.86, -6.3, -2.9, -0.5], "RPBE": [-0.59, 1.84, -6.2, -2.8, -0.4], "bonds_at_the_saddle": "C–O 1.77 Å", "log10_prefactor": 13.4}, {"step": "CCO* → CO* + C*", "rev-vdW-DF2": [-0.18, 0.66, 6.0, 7.2, 8.0], "r²SCAN+rVV10": [0.4, 1.04, 1.9, 3.8, 5.1], "optB88-vdW": [-0.12, 0.72, 5.4, 6.6, 7.5], "RPBE": [0.2, 0.88, 3.6, 5.2, 6.3], "bonds_at_the_saddle": "C–C 1.79 Å", "log10_prefactor": 12.9}, {"step": "CH* + O* → HCO*", "rev-vdW-DF2": [0.82, 1.47, -2.3, 0.4, 2.4], "r²SCAN+rVV10": [0.61, 1.36, -1.2, 1.3, 3.1], "optB88-vdW": [0.83, 1.5, -2.7, 0.1, 2.1], "RPBE": [0.67, 1.46, -2.2, 0.5, 2.4], "bonds_at_the_saddle": "C–O 1.78 Å", "log10_prefactor": 13.3}, {"step": "HCO* → CO* + H*", "rev-vdW-DF2": [-1.08, 0.18, 11.8, 12.1, 12.3], "r²SCAN+rVV10": [-1.0, 0.28, 10.7, 11.2, 11.5], "optB88-vdW": [-1.05, 0.18, 11.8, 12.0, 12.3], "RPBE": [-1.19, 0.15, 12.1, 12.3, 12.5], "bonds_at_the_saddle": "C–H 1.12 Å", "log10_prefactor": 13.6}, {"step": "C* + O* → CO*", "times": "2", "rev-vdW-DF2": [-0.54, 1.74, -5.0, -1.8, 0.5], "r²SCAN+rVV10": [-0.79, 1.6, -3.5, -0.6, 1.5], "optB88-vdW": [-0.55, 1.76, -5.2, -1.9, 0.4], "RPBE": [-0.97, 1.66, -4.1, -1.0, 1.1], "bonds_at_the_saddle": "C–O 1.80 Å", "log10_prefactor": 13.5}, {"step": "CO* + O* → CO2*", "times": "5", "values": "as above"}, {"step": "CO2* → CO2(g)", "times": "5", "values": "as above"}, {"step": "2 H* → H2*, with no saddle by assumption", "times": "1/2", "values": "as above"}, {"step": "H2* → H2(g)", "times": "1/2", "values": "as above"}]}]}, "competing_reactions": {"fastest_steps_of_each_reactant_and_ligand": {"CoCp(CO)2*": [{"step": "CoCp(CO)2* → CoCp(CO)* + CO*", "values": "as above"}, {"step": "CoCp(CO)2* → Co(cyclo[CCHCHCHCH])(CO)2* + H*", "rev-vdW-DF2": [-0.09, 0.84, 5.9, 7.3, 8.2], "r²SCAN+rVV10": [-0.01, 0.93, 5.1, 6.5, 7.6], "optB88-vdW": [0.01, 0.95, 4.8, 6.3, 7.4], "RPBE": [0.47, 1.12, 3.0, 4.9, 6.1], "bonds_at_the_saddle": "C–H 1.59 Å", "log10_prefactor": 14.7}, {"step": "CoCp(CO)2* + O* → CoCp(CO)* + CO2*", "note": "Its top isn't a converged saddle, but is held where a learned potential's was.", "rev-vdW-DF2": [0.91, 0.94, 3.2, 5.0, 6.2], "r²SCAN+rVV10": [0.93, 0.93, 4.6, 6.2, 7.3], "optB88-vdW": [0.82, 0.89, 3.7, 5.4, 6.6], "RPBE": [-0.07, 0.63, 6.5, 7.7, 8.6], "log10_prefactor": 13.3}, {"step": "CoCp(CO)2* → CoCp(CO)2(g)", "rev-vdW-DF2": [2.57, 2.57, -8.3, -3.6, -0.3], "r²SCAN+rVV10": [2.7, 2.7, -9.7, -4.7, -1.3], "optB88-vdW": [2.45, 2.45, -7.0, -2.5, 0.6], "RPBE": [0.46, 0.46, 13.0, 13.1, 13.1], "log10_prefactor": 19.0}], "O2*": [{"step": "O2* → 2 O*", "note": "Its lowest proposed path had no saddle. Any further barrier is the height of a pose on that path over the lowest one.", "rev-vdW-DF2": [-4.69, 0.0, 13.0, 13.1, 13.1], "r²SCAN+rVV10": [-4.82, 0.0, 13.0, 13.1, 13.1], "optB88-vdW": [-4.71, 0.0, 13.0, 13.1, 13.1], "RPBE": [-4.36, 0.0, 13.0, 13.1, 13.1], "log10_prefactor": 13.1}, {"step": "O2* → O2(g)", "rev-vdW-DF2": [0.83, 0.83, 7.4, 8.8, 9.8], "r²SCAN+rVV10": [0.85, 0.85, 7.2, 8.7, 9.7], "optB88-vdW": [0.87, 0.87, 7.0, 8.5, 9.5], "RPBE": [0.15, 0.15, 13.0, 13.1, 13.1], "log10_prefactor": 16.1}], "NH3*": [{"step": "NH3* → NH3(g)", "rev-vdW-DF2": [0.91, 0.91, 6.7, 8.2, 9.2], "r²SCAN+rVV10": [0.98, 0.98, 6.0, 7.6, 8.7], "optB88-vdW": [0.9, 0.9, 6.8, 8.2, 9.2], "RPBE": [0.41, 0.41, 12.1, 12.6, 12.9], "log10_prefactor": 16.2}, {"step": "NH3* + O* → NH2* + OH*", "rev-vdW-DF2": [0.24, 0.91, 4.0, 5.5, 6.6], "r²SCAN+rVV10": [-0.07, 0.7, 6.2, 7.4, 8.2], "optB88-vdW": [0.25, 0.9, 4.1, 5.6, 6.7], "RPBE": [0.37, 0.96, 3.4, 5.1, 6.2], "bonds_at_the_saddle": "N–H 2.04 Å, H–O 1.00 Å", "log10_prefactor": 13.5}, {"step": "NH3* + N* → NH2* + NH*", "rev-vdW-DF2": [-0.14, 1.05, 2.8, 4.5, 5.6], "r²SCAN+rVV10": [-0.57, 0.86, 4.8, 6.1, 7.0], "optB88-vdW": [-0.14, 1.05, 2.8, 4.5, 5.6], "RPBE": [-0.08, 1.07, 2.6, 4.3, 5.5], "bonds_at_the_saddle": "N–H 1.17 Å, N–H 1.54 Å", "log10_prefactor": 13.7}, {"step": "NH3* → NH2* + H*", "rev-vdW-DF2": [-0.07, 1.14, 2.2, 4.0, 5.3], "r²SCAN+rVV10": [-0.19, 1.14, 2.2, 4.0, 5.3], "optB88-vdW": [-0.04, 1.2, 1.5, 3.5, 4.8], "RPBE": [0.12, 1.34, 0.1, 2.3, 3.8], "bonds_at_the_saddle": "N–H 1.46 Å", "log10_prefactor": 14.0}], "(Cp)*": [{"step": "(Cp)* → CHCHCHCHCH*", "values": "as above"}, {"step": "(Cp)* → cyclo[CCHCHCHCH]* + H*", "rev-vdW-DF2": [0.62, 1.12, 3.0, 4.9, 6.2], "r²SCAN+rVV10": [0.69, 1.36, 0.4, 2.7, 4.4], "optB88-vdW": [0.66, 1.16, 2.5, 4.5, 5.8], "RPBE": [0.69, 1.21, 2.0, 4.0, 5.5], "bonds_at_the_saddle": "C–H 1.81 Å", "log10_prefactor": 14.7}, {"step": "(Cp)* + O* → cyclo[CCHCHCHCH]* + OH*", "rev-vdW-DF2": [0.93, 1.4, -0.5, 1.8, 3.5], "r²SCAN+rVV10": [0.81, 1.21, 1.5, 3.5, 5.0], "optB88-vdW": [0.95, 1.45, -1.1, 1.4, 3.2], "RPBE": [0.93, 1.43, -0.8, 1.6, 3.3], "bonds_at_the_saddle": "C–H 1.54 Å, H–O 1.16 Å", "log10_prefactor": 14.2}], "CO*": [{"step": "CO* → CO(g)", "rev-vdW-DF2": [1.79, 1.79, -2.8, 0.4, 2.6], "r²SCAN+rVV10": [1.69, 1.69, -1.8, 1.2, 3.3], "optB88-vdW": [1.71, 1.71, -2.0, 1.0, 3.2], "RPBE": [1.22, 1.22, 3.2, 5.3, 6.8], "log10_prefactor": 16.1}, {"step": "CO* → C* + O*", "rev-vdW-DF2": [0.54, 2.28, -11.9, -7.7, -4.8], "r²SCAN+rVV10": [0.79, 2.39, -13.0, -8.7, -5.6], "optB88-vdW": [0.55, 2.31, -12.1, -7.9, -5.0], "RPBE": [0.97, 2.62, -15.5, -10.7, -7.3], "bonds_at_the_saddle": "C–O 1.80 Å", "log10_prefactor": 12.4}]}, "the_precursor_alone": {"about": "One dose and purge of the precursor on the clean face at 400 °C, in rev-vdW-DF2's simulation.", "gases_given_off_less_taken_up_per_nm2": {"CO(g)": 6.7, "H2(g)": 6.7, "CoCp(CO)2(g)": -3.4, "C2H2(g)": 0.14, "CpH(g)": 0.016}, "left_on_each_nm2": {"C*": 4.0, "CCHCC*": 3.1}, "one_of_its_routes": "CoCp(CO)2(g) → Co(s) + CCHCC* + 2 CO(g) + 2 H2(g) + C*", "steps": [{"step": "CoCp(CO)2(g) → CoCp(CO)2*", "values": "as above"}, {"step": "CoCp(CO)2* → CoCp(CO)* + CO*", "values": "as above"}, {"step": "CoCp(CO)* → Co(Cp)* + CO*", "values": "as above"}, {"step": "Co(Cp)* → Co* + (Cp)*", "values": "as above"}, {"step": "(Cp)* → CHCHCHCHCH*", "values": "as above"}, {"step": "CHCHCHCHCH* → CHCHCHCHC* + H*", "values": "as above"}, {"step": "CHCHCHCHC* → CHCHCCHC* + H*", "values": "as above"}, {"step": "CHCHCCHC* → CHCCHC* + CH*", "values": "as above"}, {"step": "CHCCHC* → CCHCC* + H*", "values": "as above"}, {"step": "CO* → CO(g)", "times": "2", "values": "as above"}, {"step": "CH* → C* + H*", "values": "as above"}, {"step": "2 H* → H2*, with no saddle by assumption", "times": "2", "values": "as above"}, {"step": "H2* → H2(g)", "times": "2", "values": "as above"}, {"step": "Co* → Co(s)", "values": "as above"}]}, "by_thermodynamics": {"about": "Each reactant's most favourable overall reaction by itself or with the film, whatever its rate, among the calculated solids and this network's gases, by rev-vdW-DF2's free energy at 300 °C.", "CoCp(CO)2": {"reaction": "CoCp(CO)2(g) → Co(s) + 19/4 C(s) + CO2(g) + 5/4 CH4(g)", "electronic energy, and free energy at 200, 300 and 400 °C with each gas at 1 bar, in eV": {"rev-vdW-DF2": [-3.09, -3.58, -3.67, -3.76], "r²SCAN+rVV10": [-3.39, -3.88, -3.97, -4.06], "optB88-vdW": [-3.12, -3.61, -3.7, -3.79], "RPBE": [-2.35, -2.84, -2.94, -3.02]}, "agreement": "The functionals agree on the sign at 300 °C, where they differ by up to 1.03 eV, or 29% of its mean size."}, "O2": {"reaction": "3/2 Co(s) + O2(g) → 1/2 Co3O4(s)", "electronic energy, and free energy at 200, 300 and 400 °C with each gas at 1 bar, in eV": {"rev-vdW-DF2": [-4.09, -3.09, -2.89, -2.7], "r²SCAN+rVV10": [-5.02, -4.02, -3.82, -3.63], "optB88-vdW": [-4.46, -3.46, -3.26, -3.07], "RPBE": [-3.03, -2.03, -1.83, -1.63]}, "agreement": "The functionals agree on the sign at 300 °C, where they differ by up to 1.99 eV, or 67% of its mean size."}, "NH3": {"reaction": "NH3(g) → 3/2 H2(g) + 1/2 N2(g)", "electronic energy, and free energy at 200, 300 and 400 °C with each gas at 1 bar, in eV": {"rev-vdW-DF2": [0.84, -0.01, -0.12, -0.24], "r²SCAN+rVV10": [0.99, 0.14, 0.03, -0.09], "optB88-vdW": [0.77, -0.08, -0.19, -0.31], "RPBE": [0.8, -0.05, -0.16, -0.28]}, "agreement": "The functionals disagree on the sign at 300 °C, where they differ by up to 0.22 eV, or 176% of its mean size."}}, "decomposition_in_the_gas": {"method": "Single points in Gaussian bases in our DFT code, on PBE0-D3(BJ) structures, for the single steps that a search with the learned potential OrbMol-v2 found likeliest. Saddles have transition-state theory's rates, and bonds that break without one a ceiling, from rejoining at every collision. The rates are for 10 Pa of the vapour in 100 Pa of N2, and are forward ones alone, so less is lost where the products rejoin. Surfaces, chains and routes of several steps aren't counted, and can be far faster. Against 5 measured rates of silanes' and aluminium alkyls' eliminations at high pressure, the rates were off by a mean factor of 18.1 in ωB97M-V, 19.8 in PBE0-D3(BJ) and 86.0 in r²SCAN-D4. As free-energy barriers, in ωB97M-V, 8 differences between them of over 0.2 eV (0.68 on average) were 29% off, and 100% had the right sign. So ωB97M-V missed our pass mark (tenfold, with differences under 50% off and 85% right in sign). No transition metal's rate was checked, nor the slowing at low pressure. These rates aren't in the simulation.", "CoCp(CO)2": {"fastest_at_400_°C": "CoCp(CO)2 → CoCp(CO) + CO", "doubts": ["Some of these results are doubtful; see the notes after them."], "log10 of a ceiling on the calculated channels' forward rate per second at 200, 300 and 400 °C": {"ωB97M-V": [4.1, 5.4, 6.0], "PBE0-D3(BJ)": [2.8, 4.5, 5.5], "r²SCAN-D4": [-2.6, 1.0, 3.4], "ωB97M(2)": [-14.5, -8.8, -4.8], "CCSD(T)": [-1.1, 2.2, 4.2]}, "notes_on_the_results": {"doubts": ["The fastest channel, CoCp(CO)2 → CoCp(CO) + CO, needs a change of spin, so its real rate may be lower by many powers of ten.", "ωB97M-V's energy of CoCp(CO)2 → CoCp(CO) + CO is 66 kJ/mol below CCSD(T)'s 187 (both electronic), so the main value is unsure.", "The energy of CoCp(CO)2 → CoCp(CO) + CO by ωB97M(2) lies 108 kJ/mol outside the other functionals' 121 to 201 (all electronic). Either side may be wrong."]}}, "O2": {"fastest_at_400_°C": "O2 → 2 O", "log10 of a ceiling on the calculated channels' forward rate per second at 200, 300 and 400 °C": {"ωB97M-V": [-48.3, -38.7, -32.0], "PBE0-D3(BJ)": [-49.1, -39.4, -32.5], "r²SCAN-D4": [-51.4, -41.2, -34.1], "ωB97M(2)": [-47.9, -38.4, -31.7], "CCSD(T)": [-45.8, -36.6, -30.2]}}, "NH3": {"fastest_at_400_°C": "NH3 → NH2 + H", "log10 of a ceiling on the calculated channels' forward rate per second at 200, 300 and 400 °C": {"ωB97M-V": [-38.2, -29.6, -23.6], "PBE0-D3(BJ)": [-36.8, -28.6, -22.7], "r²SCAN-D4": [-36.3, -28.1, -22.3], "ωB97M(2)": [-38.4, -29.8, -23.8], "CCSD(T)": [-37.9, -29.4, -23.5]}}}}, "simulated_growth": {"about": "Simulated every 25 °C. Growth is the metal's atoms a nm² in the last cycle, and counts from 0.15. It's unlimited, as in chemical vapour deposition, if it's over 30 or if a dose of the precursor by itself still deposits over a quarter as much after 200 to 1,900 s of it, on the shared steps, which lack any traps or routes that this cycle's add. That deposit may then still be changing, by tenfold or more. What one reactant deposits otherwise is named at about that share, and etching is a net loss of the metal. Such rates assume an endless supply of gas. Self-limited growth needn't be saturated, since the cycle may clear the residues that stop a reactant by itself. A window is where growth is self-limited, the metal's share of the deposit is within 9 at.% of the film's, the precursor doesn't go on depositing with its residues, and no foreign solid is named. One is named only if it's favoured at the end of every dose (in unlimited growth, of the precursor's), among the elements and the incomplete set of compounds, nearly all binary, that were calculated. The face also has to hold over one atom a nm² of each of its foreign elements, even if only in whole ligands, so a solid may be favoured within a window too. Of several, the one that gains most for each of its atoms is named, though another may be more stable. Where the cycles swing, and no solid passes that test in all of them, one that passes it in over half of them is named. All four functionals put every checked deposition from a halide, a carbonyl or RuO4 too far uphill, by about half of its enthalpy's mean size, so a lack of growth, or etching, may be false even where they agree.", "doubt": "With no Hubbard U, rev-vdW-DF2 forms CoO from its elements with a static energy of -1.58 eV, 32% less in size than r²SCAN+rVV10's -2.33, so it may miss an oxide. The precursor's carbon has no sink in the model's main runs, so any that stays shuts the face, and limits the growth by assumption. A lack of deposition by the precursor alone, or a window's upper end, is therefore no sign that it's stable. In the other limit, if its carbon can also become graphite with no barrier, which may be too easy, the precursor alone first goes on depositing at 225 °C in rev-vdW-DF2. Only bare C atoms and chains become graphite, so any other fragments can jam the face, and delay that by over 100 K. CoO leaves as fast as its vapour pressure in the model allows at 650 °C in RPBE. That rate is an upper bound, and the pressure can be several powers of ten off, so any etching, onset or end of growth there is unsure. At 175 °C in rev-vdW-DF2; 200 °C in r²SCAN+rVV10 the cycles don't settle, but swing, and their mean is given. Such swings need the model's uniform layer, and may not be real.", "rev-vdW-DF2": {"outcomes": {"50 to 150 °C": "no growth of Co, with solid Co3O4 favoured", "175 °C": "self-limited growth, with solid C favoured", "200 to 650 °C": "self-limited growth"}, "°C": [100, 150, 200, 250, 300, 350, 400], "Co in a cycle": [0, 0, 3.9, 4.0, 3.8, 4.0, 3.9], "Co from the precursor alone, with no sink for its carbon": [0, 0, 0, 0, 0, 0, 0], "Co from the precursor alone, if its residues can form solids, and its carbon graphite, with no barrier": [0, 0, 0.018, 4.1, 6.5, 16, 150], "where_the_layer_swings_from_cycle_to_cycle_so_that_the_last_ones'_mean_is_given": "175 °C", "C left in broken ligands by its first dose": [9.5, 17, 17, 17, 16, 16, 16], "at_150_°C_where_the_cycles_give_no_growth": {"left_on_each_nm2": {"O*": 17, "CoO(Cp)*": 1.6, "CCHCC*": 1.1, "CCHCHCHC*": 0.48}}}, "r²SCAN+rVV10": {"outcomes": {"50 to 175 °C": "no growth of Co, with solid Co3O4 favoured", "200 to 225 °C": "self-limited growth, with solid C favoured", "250 to 275 °C": "no growth of Co, with solid Co3O4 favoured", "300 to 650 °C": "self-limited growth"}, "°C": [100, 150, 200, 250, 300, 350, 400], "Co in a cycle": [0, 0, 4.7, 0, 7.4, 5.2, 3.8], "Co from the precursor alone, with no sink for its carbon": [0, 0, 0, 0, 0, 0, 0], "Co from the precursor alone, if its residues can form solids, and its carbon graphite, with no barrier": [0, 0, 0, 0.029, 6.4, 10, 55], "where_the_layer_swings_from_cycle_to_cycle_so_that_the_last_ones'_mean_is_given": "200 °C", "C left in broken ligands by its first dose": [11, 18, 18, 18, 17, 17, 17], "at_175_°C_where_the_cycles_give_no_growth": {"left_on_each_nm2": {"O*": 19, "CoO(Cp)*": 3.1, "CCHC*": 0.082}}}, "optB88-vdW": {"outcomes": {"50 to 200 °C": "no growth of Co, with solid Co3O4 favoured", "225 to 325 °C": "self-limited growth, with solid Co3O4 favoured", "350 to 650 °C": "self-limited growth"}, "°C": [100, 150, 200, 250, 300, 350, 400], "Co in a cycle": [0, 0, 0, 4.3, 3.9, 4.2, 4.2], "Co from the precursor alone, with no sink for its carbon": [0, 0, 0, 0, 0, 0, 0], "Co from the precursor alone, if its residues can form solids, and its carbon graphite, with no barrier": [0, 0, 0, 0.14, 4.4, 17, 150], "C left in broken ligands by its first dose": [10, 17, 17, 17, 17, 16, 16], "at_200_°C_where_the_cycles_give_no_growth": {"left_on_each_nm2": {"O*": 16, "CoO(Cp)*": 3.1, "CCHCC*": 0.12}}}, "RPBE": {"outcomes": {"50 to 150 °C": "no growth of Co, with solid Co3O4 favoured", "175 °C": "no growth of Co, with solid C favoured", "200 to 325 °C": "no growth of Co, with solid Co3O4 favoured", "350 to 650 °C": "self-limited growth"}, "°C": [100, 150, 200, 250, 300, 350, 400], "Co in a cycle": [0, 0, 0, 0, 0, 2.5, 2.7], "Co from the precursor alone, with no sink for its carbon": [0, 0.023, 0.014, 0.015, 0, 0, 0], "Co from the precursor alone, if its residues can form solids, and its carbon graphite, with no barrier": [0, 0.023, 0.014, 0.079, 0.82, 3.6, 32], "C left in broken ligands by its first dose": [0.02, 1.2, 10, 8.2, 7.4, 8.8, 9.8], "at_325_°C_where_the_cycles_give_no_growth": {"left_on_each_nm2": {"O*": 10, "CoO(Cp)*": 3.2}, "most_limiting_step": "The face is still slowly filling with C and O, of which the doses remove less than they bring."}}, "rev-vdW-DF2, if every adsorbate crowds every other": {"50 °C": "no growth of Co, with solid Co3O4 favoured", "75 to 275 °C": "no growth of Co, with solid C favoured", "300 °C": "no growth of Co, with solid Co3O4 favoured", "325 to 350 °C": "self-limited growth, with solid C favoured", "375 °C": "self-limited growth", "400 to 525 °C": "no growth of Co, with solid Co3O4 favoured", "550 to 650 °C": "self-limited growth"}}, "one_simulated_cycle": {"about": "Cycle 3 of rev-vdW-DF2's simulation at 300 °C, on each nm². Only the largest amounts are given.", "doses": [{"dose": "CoCp(CO)2", "gases_given_off_less_taken_up": {"CO2(g)": 7.3, "H2(g)": 7.0, "CoCp(CO)2(g)": -3.8, "CO(g)": 2.1, "CpH(g)": 0.33, "C2H2(g)": 0.16, "H2O(g)": 0.11}, "left_after_its_purge": {"C*": 5.5, "O*": 4.8, "CCHCC*": 2.3}}, {"dose": "O2", "gases_given_off_less_taken_up": {"O2(g)": -20, "CO2(g)": 15, "H2(g)": 0.75, "H2O(g)": 0.44}, "left_after_its_purge": {"O*": 14}}, {"dose": "NH3", "gases_given_off_less_taken_up": {"O2(g)": 0.0094}, "left_after_its_purge": {"O*": 14}}]}, "simulated_window_up_to_400_°C": {"rev-vdW-DF2": "200 to 400 °C", "r²SCAN+rVV10": "300 to 400 °C", "optB88-vdW": "350 to 400 °C", "RPBE": "350 to 400 °C", "agreement": "All have one, and share 350 to 400 °C.", "rev-vdW-DF2, if every adsorbate crowds every other": "375 °C", "what the precursor's own deposition leaves of each window if its carbon can also become graphite with no barrier": {"rev-vdW-DF2": "200 °C", "r²SCAN+rVV10": "none", "optB88-vdW": "none", "RPBE": "none"}, "caveat": "Within rev-vdW-DF2's window, a long dose of the precursor by itself favours solid C. It might go on decomposing on that solid, which the model can't show, so a real window may end far lower.", "solids_within_a_cycle": "At 300 °C rev-vdW-DF2 favours solid C after CoCp(CO)2, by 0.99 eV an atom; and Co3O4 after O2, by 0.73 eV an atom; and Co3O4 after NH3, by 0.50 eV an atom. The model keeps such atoms on top, for another dose to remove, so a real film may be less pure, or that solid.", "self-limited growth, without the window's other conditions": {"rev-vdW-DF2": "175 to 400 °C", "r²SCAN+rVV10": "200 to 225 and 300 to 400 °C", "optB88-vdW": "225 to 400 °C", "RPBE": "350 to 400 °C"}}}